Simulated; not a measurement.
{"formula": "Hf3ZrO8", "space_group": "I-42m", "property": "core-level shift in X-ray photoemission", "of": {"line": "Zr 3d", "reference": "zirconium, in space group 194"}, "method": {"name": "r²SCAN without spin–orbit coupling, with a core electron taken out of one atom in a supercell of 96 atoms, and the valence electrons relaxed (ΔSCF). Our own script subtracts the reference crystal's result", "program": "VASP 6.6.1, with our DFT code and pydefect 0.10.1 for a charged supercell's images", "known_error": "In our tests on 16 lines of oxides with a gap, 11 shifts were 0.4 to 1.5 eV above the measured ones, by 1.1 on average, and the others, which were Ti's and those of the narrow-gap Bi₂O₂Se, were up to 0.8 below them."}, "notes": ["The hole leaves the supercell charged. The screening part includes a correction of +0.42 eV for its periodic images, with the electrons' permittivity of 4.5 to 5.0 that our DFT code gives in r²SCAN.", "Counted from the valence band's top, as the known error's measurements of such crystals are too, a shift tells as much of that top as of the atom's charge. Counted from the Fermi level, as most spectra are, the line would lie higher by up to that top's real distance from the conduction band. The top is r²SCAN's, whose error differs between kinds of state, so a small shift between two crystals with unlike tops may be the functional's.", "A positive shift is a higher binding energy than the reference's. The initial-state part is from the level's depth in the ground state, and the screening part is positive where the hole is screened less well than in the reference. Satellites, vibrations and surfaces are left out.", "The level's depth is from the crystal's own cell, and the screening part from two runs of the supercell with the same settings, with the hole and without. There the hole's atom is a species of its own, and the others may have softer PAW files.", "The reference was calculated at its measured structure.", "The remaining notes are on the crystal's structure and ground state.", "The gap in r²SCAN is typically 20 to 30% too narrow, by our tests."], "structure": {"cell": {"a": 5.067, "c": 10.419}, "sites": [["Hf", "2a", 0, 0, 0], ["Hf", "4d", 0, 0.5, 0.25], ["Zr", "2b", 0, 0, 0.5], ["O", "8i", 0.2487, 0.2487, 0.0985], ["O", "8i", 0.2498, 0.2498, 0.3478]], "relaxed_in": "r²SCAN", "starting_structure": "an ordered model of a disordered alloy, made by putting other elements into a structure from the Materials Project or the Crystallography Open Database and relaxing it with the learned potential PET-OMat"}, "values": {"binding_energy_from_the_valence_band_top_eV": 179.51, "binding_energy_shift_eV": 0.71, "initial_state_part_eV": -1.38, "screening_part_eV": 2.09, "counted_from": "the valence band's top", "reference_counted_from": "the Fermi level"}, "ground_state": {"method": "r²SCAN", "program": "our DFT code", "energy_above_hull_meV_per_atom": 43, "magnetic_order": "none"}, "repeats": [{"of": "a core-hole calculation", "report": ["Binding energies of Zr 3d5/2 by our DFT code in r²SCAN, with a hole in the same supercell and on the same scale: Zr 179.39 eV. Their zero is corrected by VASP's finer mesh of k-points, so this doesn't check where that lies. Less VASP's initial-state estimate, they leave a mean screening shift of +1.96 eV. Whether the crystal is treated as a metal is taken from VASP.", "The second screening shift is our DFT code's whole shift less VASP's initial-state estimate, so it includes any difference between the codes' ground-state levels."], "run_times": {"this_calculation": ["Our DFT code, r²SCAN ΔSCF core-level binding energy from a ground state and a core-hole run, 2 runs: 51 s (36 atoms, 48 k-points) and 97 s (96 atoms, 9 k-points) on 16 vCPUs (AMD EPYC)."]}}], "run_times": {"this_property": ["Our DFT code, r²SCAN DFPT permittivity and Born charges with their ground state (12 atoms, 75 k-points, further k-points of its own for the field's response): 18 s on 4 vCPUs (AMD EPYC).", "pydefect, image-charge correction: 2 s on 4 vCPUs (Intel Xeon).", "Its runs, timed or not, include those on its reference."]}}